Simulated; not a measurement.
{"formula": "K2NaCrF6", "space_group": "Fm-3m", "property": "refractive index and optical absorption", "method": {"name": "r²SCAN+U by independent particles, moved to HSE06's gap, without excitons, local fields, phonons or spin–orbit coupling", "program": "dft", "known_error": "We have no test on magnets, and in our tests on 54 other crystals with direct gaps over 1.2 eV, it missed the refractive index measured below the gap by 3% on average."}, "notes": ["In a magnet one shift for all transitions is crude, and those within an ion's own shell, which colour many such crystals, are missing.", "The onsets share the error of HSE06's gap. In our tests on 44 magnetic insulators of 3d metals, HSE06 missed the measured gap, mostly an edge of absorption, by 0.7 eV on average, and was usually too wide.", "The remaining notes are on the crystal's structure and ground state.", "In our tests on five chlorides and bromides, the gap in r²SCAN with a U was up to 1.5 eV too narrow. We have tested no fluoride, whose gap may be several eV too narrow.", "r²SCAN+U can choose the wrong magnetic order, or give one to a crystal that really has none."], "caution": "The crystal's structure or ground state is in some doubt; see the notes after the results.", "values": {"refractive_index_at_long_wavelengths": 1.45, "electronic_permittivity": 2.09, "refractive_index_at_589_nm": 1.45, "abbe_number": 87, "onset_of_direct_absorption_at_1_per_μm_eV": 8.62, "onset_above_band_gap_eV": 2.72, "onset_of_direct_absorption_at_10_per_μm_eV": 8.82, "direct_absorption_at_589_nm_per_μm": 0, "efficiency_of_an_ideal_solar_cell_0.5_μm_thick_by_direct_absorption_percent": 0.0}, "structure": {"cell": {"a": 8.239}, "sites": [["K", "8c", 0.25, 0.25, 0.25], ["Na", "4a", 0, 0, 0], ["Cr", "4b", 0.5, 0.5, 0.5], ["F", "24e", 0.2682, 0, 0]], "relaxed_in": "r²SCAN+U (U = 1 eV on Cr)", "starting_structure": "a measured one from the Crystallography Open Database"}, "ground_state": {"method": "r²SCAN+U", "program": "dft", "energy_above_hull_meV_per_atom": 0, "magnetic_order": "ferromagnetic", "kind_of_order_is_decided_in_this_method": false}, "notes_on_the_results": {"notes": ["Every transition is moved up by 1.75 eV, which makes the least direct gap 5.89 eV, as in HSE06. That is also its band gap.", "The transition across r²SCAN+U's least direct gap, at X, is forbidden or nearly so: its Kane energy 2|p|²/m is under 0.01 eV. No transition at that point up to 3.0 eV higher has a mean Kane energy of 1 eV.", "Direct absorption that is under 1 per μm, but can still matter in a thick piece, begins at the least direct gap of 5.89 eV.", "Up to 13 eV, the mean ε₂, smoothed, has peaks of 1.6 at 9.0 eV, 2.8 at 10.3 eV and 1.9 at 11.5 eV.", "The remaining notes are on the crystal's structure and ground state.", "The magnetic order is undecided, since the lowest states are too close to rank with confidence.", "The gap depends on the order: in r²SCAN+U and on the same k-points, another state, with opposed spins and no net moment, has a gap that is 0.07 eV wider."]}, "run_times": {"this_property": ["HSE06 single point (10 atoms, 4×4×4 k-mesh, spin-polarised): 12 s on 16 vCPUs (AMD EPYC).", "r²SCAN+U single point with independent-particle optics, 2 runs (10 atoms, 432 k-points, spin-polarised): 17 s (1 k-point for the optics, 23 empty bands) and 1.9 min (36 empty bands) on 4 vCPUs (AMD EPYC).", "Together these used 12 vCPU-minutes."]}}